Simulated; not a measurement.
{"formula": "ScCu2Ge2", "space_group": "P4/nmm", "property": "Bader charges", "method": {"name": "r²SCAN, with Bader's analysis of the density", "program": "our DFT code", "known_error": "In our tests on over 100 crystals, our DFT code's and VASP's mean charges of an element differed by 0.01 e in the median, and by about 0.3 e at most, in perchlorates, where our DFT code's match a calculation with all the electrons."}, "notes": ["Sites are numbered by element in the order of the structure's list, and are given only where an element's atoms differ by 0.05 e or more.", "A Bader charge is not an oxidation state: in a salt it's usually smaller, and in an alloy it also counts how the atoms share the space.", "Our own script averages the atoms' charges, and gives any maximum of the density on a bond between two like atoms of a non-metal or metalloid to those atoms.", "Electrons between the atoms, as in an electride, count as an atom's unless the density has a maximum there."], "caution": "The crystal's structure or ground state is in some doubt; see the notes after the results.", "structure": {"origin_choice": 2, "cell": {"a": 3.869, "c": 10.541}, "sites": [["Sc", "2c", 0.25, 0.25, 0.2302], ["Cu", "2a", 0.75, 0.25, 0], ["Cu", "2c", 0.25, 0.25, 0.6428], ["Ge", "2b", 0.75, 0.25, 0.5], ["Ge", "2c", 0.25, 0.25, 0.8613]], "relaxed_in": "r²SCAN", "starting_structure": "a calculated one from the Alexandria database"}, "values": {"mean_charges_e": {"Sc": 1.61, "Cu": -0.3, "Ge": -0.51}, "charges_of_unlike_sites_e": {"Cu1": -0.17, "Cu2": -0.43, "Ge1": -0.2, "Ge2": -0.81}, "mean_basin_volumes_Å3": {"Sc": 12.1, "Cu": 14.5, "Ge": 18.9}}, "ground_state": {"method": "r²SCAN", "program": "our DFT code", "energy_above_hull_meV_per_atom": 92, "magnetic_order": "none"}, "notes_on_the_results": {"notes": ["The remaining notes are on the crystal's structure and ground state.", "Another structure of this formula, one built by analogy with a form of ScCu₂Si₂, in space group I4/mmm, lies 49 meV per atom below the crystal."]}, "run_times": {"this_property": ["Our DFT code, r²SCAN single point with Bader charges (10 atoms, 588 k-points): 31 s on 4 vCPUs (Intel Xeon)."]}}